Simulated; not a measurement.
{"formula": "Fe3Ge", "space_group": "Pm-3m", "property": "plasma frequency and Fermi velocity", "method": {"name": "r²SCAN", "program": "The DFT code and BoltzTraP2 26.3.1", "known_error": "In our tests on 28 metals, its plasma frequencies missed the measured ones by 13% in the median and were mostly too high, most of all in the magnets Fe and FeSn, at 1.7 and 2.6 times the measured."}, "notes": ["BoltzTraP2 interpolated the bands from 168 irreducible k-points. The sums over the Fermi surface are at 300 K, without spin–orbit coupling. The plasma frequency is Drude's, unscreened. All electrons are taken to have one mean free path λ, which isn't calculated. Correlations that make electrons heavier are left out.", "These are the figures of the magnetic order that is given, and can change much with that order.", "The remaining notes are on the crystal's structure and ground state.", "r²SCAN can give a metal moments that are too large, or that the real one lacks, and can choose the wrong order."], "caution": "The crystal's structure or ground state is in some doubt; see the notes after the results.", "structure": {"cell": {"a": 3.663}, "sites": [["Fe", "3c", 0, 0.5, 0.5], ["Ge", "1a", 0, 0, 0]], "relaxed_in": "r²SCAN", "starting_structure": "a calculated one from the Materials Project"}, "values": {"plasma_frequency_eV": 5.43, "rms_fermi_velocity_1e5_m_per_s": 6.46, "resistivity_times_mean_free_path_1e-16_ohm_m2": 11.7, "spin_polarisation_of_current_percent": 85}, "ground_state": {"method": "r²SCAN", "program": "dft", "energy_above_hull_meV_per_atom": 0, "magnetic_order": "ferromagnetic"}, "notes_on_the_results": {"notes": ["The mean plasma frequency is 5.23 eV for the majority spin and 1.49 eV for the minority spin, which add in squares. In these sums the two spins have 0.21 and 0.13 states per eV and atom, with root-mean-square velocities of 7.91 and 2.85 × 10⁵ m/s. With one relaxation time, the current's spin polarisation is 85%, in favour of the majority spin.", "The remaining notes are on the crystal's structure and ground state.", "Only estimates put some other structures of this formula higher, so one may still be lower. They rest partly on a stored DFT result in the DFT code's r²SCAN, and partly on a structure that a learned potential relaxed, and DFT didn't."]}, "run_times": {"this_property": ["r²SCAN single point with band energies, 3 runs (4 atoms, 4,394 k-points, spin-polarised): from 44 s (bands at 320 k-points) to 56 s (bands at 168 k-points) on 4 vCPUs, summing to 2.5 min.", "BoltzTraP2, band interpolation and Boltzmann transport, 2 runs (4 atoms, 5 bands): 17 s (168 irreducible k-points) and 20 s (70 irreducible k-points) on 4 vCPUs (AMD EPYC).", "Together these used 12 vCPU-minutes."]}}